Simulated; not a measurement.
{"formula": "CuMn3Cr2(PO4)6", "space_group": "P1", "property": "magnetic moments under pressure", "method": {"name": "r²SCAN+U (U = 1.7 eV on Mn and 1 eV on Cr), from cells of slightly less and more volume with the shape and atoms relaxed, at 0 K", "program": "dft", "known_error": "In our tests of r²SCAN on three strongly magnetic metals, the net moment's fall with pressure was within 12% of the measured one in two of them, but three times too small in YFe₂, and in 29 crystals whose d ln m/d ln V was 1 or more, another meta-GGA found no magnetic order in half, and typically differed by a factor of two in the rest."}, "notes": ["The remaining notes are on the crystal's structure and ground state.", "r²SCAN binds monovalent Cu in oxides too weakly against divalent Cu and the metal, by about 0.1 eV for each Cu atom in our test against measurement. So it makes Cu₂O unstable against CuO and Cu, though the real one is stable.", "r²SCAN+U can choose the wrong magnetic order, or give one to a crystal that really has none.", "With a U, an order of the d orbitals can distort a crystal far more than it really does."], "caution": "Some of these results are doubtful; see the notes after them.", "structure": {"cell": {"a": 8.189, "b": 8.237, "c": 8.352, "alpha": 61.84, "beta": 62.39, "gamma": 62.04}, "sites": [["Cu", "1a", 0, 0, 0], ["Mn", "1a", 0.2967, 0.2841, 0.2824], ["Mn", "1a", 0.5041, 0.4968, 0.4999], ["Mn", "1a", 0.7871, 0.7922, 0.7855], ["Cr", "1a", 0.145, 0.1448, 0.1408], ["Cr", "1a", 0.6467, 0.6429, 0.6428], ["P", "1a", 0.1048, 0.6833, 0.3891], ["P", "1a", 0.1895, 0.6037, 0.8923], ["P", "1a", 0.3938, 0.095, 0.6953], ["P", "1a", 0.5996, 0.8938, 0.1964], ["P", "1a", 0.6975, 0.3943, 0.0901], ["P", "1a", 0.8977, 0.1897, 0.5939], ["O", "1a", 0.0355, 0.66, 0.8065], ["O", "1a", 0.05, 0.2087, 0.3898], ["O", "1a", 0.0962, 0.8891, 0.2385], ["O", "1a", 0.1535, 0.7528, 0.9707], ["O", "1a", 0.1573, 0.5266, 0.3109], ["O", "1a", 0.1948, 0.3968, 0.0404], ["O", "1a", 0.2439, 0.0782, 0.8989], ["O", "1a", 0.258, 0.6357, 0.4732], ["O", "1a", 0.3229, 0.128, 0.5433], ["O", "1a", 0.3926, 0.0574, 0.2091], ["O", "1a", 0.3981, 0.5833, 0.7455], ["O", "1a", 0.4674, 0.2523, 0.6544], ["O", "1a", 0.5414, 0.3253, 0.1199], ["O", "1a", 0.5575, 0.889, 0.7089], ["O", "1a", 0.5734, 0.7391, 0.4029], ["O", "1a", 0.6318, 0.8268, 0.0436], ["O", "1a", 0.6579, 0.4642, 0.2449], ["O", "1a", 0.7184, 0.5505, 0.8846], ["O", "1a", 0.7356, 0.3975, 0.5753], ["O", "1a", 0.7567, 0.9582, 0.1703], ["O", "1a", 0.8241, 0.0351, 0.6291], ["O", "1a", 0.899, 0.6957, 0.5347], ["O", "1a", 0.9021, 0.2346, 0.0782], ["O", "1a", 0.9628, 0.1573, 0.7504]], "relaxed_in": "r²SCAN+U (U = 1.7 eV on Mn and 1 eV on Cr)", "starting_structure": "a calculated one from the Alexandria database"}, "values": {"log_moment_slope_with_log_volume": 0.36, "hydrostatic_bulk_modulus_GPa": 145}, "ground_state": {"method": "r²SCAN+U", "program": "dft", "energy_above_hull_meV_per_atom": 99, "magnetic_order": "ferrimagnetic", "kind_of_order_is_decided_in_this_method": false}, "notes_on_the_results": {"notes": ["With 2% less and more volume (steps of 0.02 in ln V), and the shape and atoms relaxed, in the same magnetic order, the pressure changes by +2.99 and −2.79 GPa, which is a bulk modulus of 145 GPa. Each 1% of volume changes a by 0.30%, b by 0.30% and c by 0.56%, and the angles too.", "The integral of the spin density's size, which is 0.56 μB per atom, changes by −0.71% when squeezed and by +0.74% when stretched, so d ln m/d ln V is 0.36. The net moment doesn't change.", "Its elastic constants didn't settle whether the structure is mechanically stable, and these results are for it with its symmetry kept.", "The remaining notes are on the crystal's structure and ground state.", "The crystal's relaxation began in space group R3 with 36 atoms in the primitive cell, and didn't keep that symmetry.", "The magnetic order is undecided, since the lowest states are too close to rank with confidence.", "The crystal comes out as a metal with its U, which suits insulators: a U favours moments, and an order of charges or orbitals that would open a gap can be missed."]}, "run_times": {"this_property": ["r²SCAN+U relaxation in a fixed cell, 11 runs (36 atoms, 6×6×6 k-mesh, spin-polarised): from 7.6 min (2 steps) to 19 min (9 steps) on 16 vCPUs (Intel Xeon), summing to 2.5 h."]}}